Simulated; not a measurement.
{"title": "Selective deposition: MoO₂Cl₂ [dichlorodioxomolybdenum] on a layer of the inhibitor SiMe₃(NMe₂) [(dimethylamino)trimethylsilane] on W(110), with half a layer of O in threefold hollows (2×1)", "layer": {"each_molecule_binds_by": "SiMe₃(NMe₂) → SiC₃H₉* + C₂H₆N*", "molecules_in_the_full_cell": 2, "molecules_per_nm2": 1.2, "note": "The layer is taken as given here, whether or not it would form and last at a process's temperature."}, "notation": "A star marks what is bound to the surface, and an inhibitor's group is written as its formula in square brackets.", "series": [{"series": "Selective deposition: MoO₂Cl₂ [dichlorodioxomolybdenum] on a layer of SiMe₃(NMe₂) [(dimethylamino)trimethylsilane] on each surface", "what_changes": "the surface"}, {"series": "Selective deposition: each precursor on a layer of SiMe₃(NMe₂) [(dimethylamino)trimethylsilane] on W(110), with half a layer of O in threefold hollows (2×1)", "what_changes": "the precursor"}, {"series": "Selective deposition: MoO₂Cl₂ [dichlorodioxomolybdenum] on a layer of each inhibitor on W(110), with half a layer of O in threefold hollows (2×1)", "what_changes": "the inhibitor"}], "method": {"slab": "The slab was cut from the bulk crystal, with 4 atomic layers. The lowest 2 are held at the bulk's places. Its pattern was then repeated in a wider cell. Learned potentials proposed the layer's packing. For this record DFT relaxed all but the 48 held atoms of the slab's 152 (W₉₆Si₂C₁₀H₃₀N₂O₁₂), in a periodic cell of 13.78 by 12.94 Å at 108° (1.70 nm²) that is 25 Å high. Those atoms and that height are the full layer's.", "dft": "Plane-wave PAW DFT, with a cutoff of 540 eV (around which the plane waves fade out), a 2×2 mesh of k-points shifted from Γ by 0.5 and 0.5 of a step, Gaussian smearing of 0.2 eV and a dipole correction. Each gas is one molecule in a box, at the same cutoff. Structures were converged on r²SCAN+rVV10's own forces, to 0.05 eV/Å, or at worst 0.1, unless a doubt says otherwise, by our optimiser, in which a learned potential only chooses the next point. Each energy is then a single point with a search for lower electronic states, magnetic ones included. The values in optB88-vdW and rev-vdW-DF2 are such single points on r²SCAN+rVV10's structures, and not those methods' own minima or saddles. The values on a finer k-mesh are single points on the same structures.", "search": "The structures were proposed by the potential PET-MAD (PET-MAD-S 1.6, learned from r²SCAN without spin), with D3(BJ) added. For binding, the whole precursor was dropped on the layer from up to 32 starts, and the lowest were briefly annealed with the layer. A reaction's own start counts as bound too, unless the potential's way in to it has a hump that would hinder it. A lower start behind such a hump is noted, or listed as a reaction if it binds by over 1.8 eV. Each search's energies count from the lowest, in DFT, of a few forms of the layer alone, among them any lower one that it had itself made. These reactions were searched, unless a note says otherwise: the sort that is fastest on the clean face and up to two others, at the roomiest places that the layer leaves, and the likeliest of a few sorts of attack on the inhibitor. For each, the precursor was lowered into the layer from up to 32 starts, held with its bonds half made, and annealed. The lowest structures were climbed to saddles, or scanned along those bonds. Where the top was low, the precursor was also drawn back out by stages, to look for a higher point on its way in. DFT then converged the best path's top and its products, but didn't follow the path between them. A saddle has a negative curvature in DFT along the reacting bonds, and may have soft unstable motions besides. Where none was reached, the top is a structure that springs held, without the springs' energy, which can lie above or below the true saddle. Where the way in has a top too, the values are for the one whose free energy at 500 K is estimated to be higher, and each rate takes whichever is higher by its own method and temperature. A second learned potential also annealed some of the best structures, and its structure is used where DFT found that clearly lower. A lower pose or path, or another reaction altogether, may exist.", "states": "All of these are r²SCAN+rVV10's, unless a key names another method. An atom's number is its place in the cell, and a bonded neighbour is any atom within about 1.3 times the sum of the covalent radii, which at a saddle can be a mere contact. Energies count from the surface before the step, with any arriving gas far away. Atoms' moments are Hirshfeld's. The dipole is the whole cell's, and is positive where its positive end is on top. The room above a site is the mean distance to the inhibitors' nearest heavy atom from points 1.5, 3 and 4.5 Å above it, each counted up to 6 Å. Positions are those of the precursor and the atoms that hold it, with the vacuum along +z.", "rates": "Rates are by transition-state theory, from each named method's energies on r²SCAN+rVV10's structures, with a value for each temperature. The spread is the range of the methods' logarithms. rev-vdW-DF2 and optB88-vdW are close kin, so their agreement shows little. Gases are ideal, with their translation, rigid rotation, symmetry number and spin. Vibrations from the clean face are r²SCAN+rVV10's harmonic ones for the same sort of state without the inhibitor, so they leave out any entropy that crowding takes. Estimated vibrations come from a rule of ours, which turns a gas's rigid motions into soft vibrations and is fitted to calculated ones, so their prefactors are only typical ones. On 919 calculated states, most of them outside that fit, it misses the free energy's thermal part by 12% on average (about 13-fold in a rate at 280 °C), and by far more with bulky ligands, so it's shifted to match a like calculated state where there is one. Every site is taken to cover 0.2 nm², to match the calculated one, to ignore its neighbours and to trap each molecule that strikes it while it's empty. Desorption follows from that by detailed balance. “At once” marks a constant over kT/h, about 10¹³ s⁻¹, where this theory fails and no spread is given. A reaction's rate is how fast an unreacted site is converted for good, if that were its only reaction. A product can fall back until its by-product leaves, or until a further step uses it up, which is assumed to take a second. Only the time that a site spends unreacted is counted, so a rate can exceed that step's. A reaction with no barrier, whose product lies below the bound molecule, is taken straight from the gas, with no wait as that molecule, so its rate is an upper limit. The rate includes the wait for a molecule, so it can't exceed the collisions, and methods that all reach that limit may still differ on the barrier. Tunnelling, other conformers and a weakly bound molecule's free gliding are left out, so the spread isn't the whole error. These are single steps on an ideal face, and not rates of growth."}, "known_errors": ["This method's transition states missed our check against measurements: r²SCAN+rVV10 put 18 of 19, mostly of small molecules on silicon and metals, lower against the gas than experiments do, and was off by 0.38 eV on average (76% of their mean size, or 3.7 decades in a rate at 250 °C), and rev-vdW-DF2 by 0.30 eV (59%). A second check judged r²SCAN+rVV10's mean errors by pass marks that we fixed beforehand. Its measurements are mostly of small molecules, and its desorptions mostly of weakly bound ones, near 200 K. The 55 free-energy barriers to desorption from metals were 22% off, mostly too high, which passes, but is no better than guessing one value for all (rev-vdW-DF2 was 30% off, mostly too low, and misses). Without Au and Ag r²SCAN+rVV10's error is 32%, which would miss. The 31 on bare oxides and graphite were 18% off, which passes (rev-vdW-DF2 was 29% off, and misses). The 20 prefactors of desorption were 1.5 decades off, mostly too high, which only just passes, but is no better than guessing one value for all. The 16 free-energy barriers to a first reaction on metals were 26% off, mostly too low, which misses (rev-vdW-DF2 was 26% off, mostly too low, and misses). The 14 free-energy barriers to a layer's decomposition on metals were 51% off, mostly too high, which misses, and is no better than guessing one value for all (rev-vdW-DF2 was 50% off, and misses). The worst was four times too high, in a perfect layer that left its fragments no free site, and 3 more layers gave no value. The 10 chances that a precursor reacts at a collision were 4.2 decades off, too high in 8, which misses, and is no better than guessing one value for all (rev-vdW-DF2 was 4.0 decades off, too high in 8, and misses). About half of those references are our estimates from the dose that saturates a face, whereas the calculation is for its best site. The 12 chances that H₂ or CH₄ reacts at a collision with a metal were 1.6 decades off, too high in 12, which passes (rev-vdW-DF2 was 1.0 decades off, too high in 10, and passes). The 43 full layers' densities were 27% off, which misses. On metals the outcome was right for 42 of 43 molecules that react on heating, and 18 of 27 that leave whole, which misses. Another 5 of its slowest cases hadn't ended. No rate was checked for a precursor of Mo, Ru or Hf, on a native oxide, or for any precursor on a layer.", "The layer is one packing in a small periodic cell, on an ideal slab, and a missing molecule repeats in every cell. A real layer has a range of gaps, and boundaries and dirt, and can spread aside to make room. A co-reactant can also change it, as by hydrolysing a silane's remaining ligands. So these numbers don't say whether a real film grows. No barrier in a layer has been checked against a measurement.", "Forty cases on layers were searched again, from another seed and with twice the effort. In r²SCAN+rVV10, 76 bound states moved by 0.06 eV on average (5% of the binding), and three were lower by 0.2 to 0.9 eV. 126 reactions' tops moved by 0.15 eV (13% of their mean distance from the gas's level): 12 were lower by 0.2 to 1.3 eV, and 14 higher by 0.2 to 1.0. So the fastest rate at 250 °C moved over a hundredfold on 17 of 75 faces. Both searches share their potentials and their rules for sites, and can miss the same path.", "Outside the rates, energies are electronic ones, extrapolated to no smearing, with no zero-point, thermal or entropy terms and no spin–orbit coupling. They hold for this slab and coverage, and the slab's size wasn't varied for this case.", "These are calculated steps on ideal slabs, and no forecast of whether or where a film grows, even where the methods agree. A rule that we built on such steps called 22 of 50 published cases of selective deposition rightly (44%), where always saying “no selectivity” gets 25."], "on_the_full_layer": {"the_layer_alone": {"room_above_the_roomiest_site_Å": 4.0, "work_function_eV": 3.63, "dipole_e_Å": 1.38}, "binding": {"value": {"quantity": "adsorption energy of the whole precursor, which is negative where it binds", "eV": {"r²SCAN+rVV10": -2.3, "optB88-vdW": -1.84, "rev-vdW-DF2": -1.72, "r²SCAN+rVV10 on a finer k-mesh": -2.29}, "agreement": "The slab's 3 methods with dispersion agree on the sign, and span 0.58 eV, or 25% of r²SCAN+rVV10's value."}, "held_by": "bonding of its O to the face's W, bonding of its Cl to the face's W and bonding of its Mo to the face's W", "shortest_distances_Å": {"its Cl to the face's W": 2.68, "its O to the face's W": 2.05}, "height_of_its_Mo_above_the_undisturbed_layer's_highest_heavy_atom_Å": -1.2, "bader_charge_of_the_bound_molecule_e": -1.12}, "reactions": [{"sort": "scission of its Mo–Cl bond", "equation": "MoO₂Cl₂ → MoO₂Cl* + Cl*", "outcome": "DFT converged a saddle. On the way in between the inhibitors, the potential found no hump that lay above both its own top of the reaction and a level 1.1 eV under the gas.", "doubts": ["Some of these results are doubtful; see the notes after them."], "values": [{"quantity": "energy of the saddle, from the layer and the gas apart", "eV": {"r²SCAN+rVV10": -2.16, "optB88-vdW": -1.67, "rev-vdW-DF2": -1.57, "r²SCAN+rVV10 on a finer k-mesh": -2.18}, "agreement": "The slab's 3 methods with dispersion agree on the sign, and span 0.59 eV, or 27% of r²SCAN+rVV10's value."}, {"quantity": "barrier, from the bound precursor to the saddle", "eV": {"r²SCAN+rVV10": 0.13, "optB88-vdW": 0.17, "rev-vdW-DF2": 0.15, "r²SCAN+rVV10 on a finer k-mesh": 0.11}, "agreement": "The slab's 3 methods with dispersion span 0.04 eV, or 31% of r²SCAN+rVV10's value."}, {"quantity": "that top less the same reaction's on the clean face, each from its own reactants apart, in its own cell and at its own best site, which needn't be the same one", "eV": {"r²SCAN+rVV10": 0.09, "optB88-vdW": 0.12, "rev-vdW-DF2": 0.18}, "agreement": "The slab's 3 methods with dispersion agree on the sign, and span 0.09 eV, about a value near zero."}, {"quantity": "reaction energy with all the products on the surface, from the layer and the gas apart", "eV": {"r²SCAN+rVV10": -2.56, "optB88-vdW": -2.0, "rev-vdW-DF2": -1.96, "r²SCAN+rVV10 on a finer k-mesh": -2.6}, "agreement": "The slab's 3 methods with dispersion agree on the sign, and span 0.60 eV, or 23% of r²SCAN+rVV10's value."}], "states": [{"state": "the reaction's top", "energy_eV": -2.16, "lengths_Å": {"Mo153–Cl156": 2.66, "Mo153–W74": 2.87, "Cl156–W74": 2.72}, "height_of_its_Mo_above_the_undisturbed_layer's_highest_heavy_atom_Å": -1.4, "bonded_neighbours_Å": {"W74": "O98 2.08, 10 W at 2.66 to 3.25, Cl156 2.72, Mo153 2.87", "Mo153": "O155 1.67, O154 1.99, Cl157 2.32, Cl156 2.66, W74 2.87, W76 3.03, W96 3.15", "Cl156": "Mo153 2.66, W82 2.69, W74 2.72"}, "bader_charges_e": {"W74": 0.46, "Mo153": 1.85, "Cl156": -0.6}, "moments_muB": {"cell": 0.92, "W74": -0.01, "Mo153": 0.76, "Cl156": 0.04}, "work_function_eV": 4.17, "dipole_e_Å": 0.88}, {"state": "the products on the surface", "energy_eV": -2.56, "lengths_Å": {"Mo153–Cl156": 3.61, "Mo153–W74": 2.94, "Cl156–W74": 2.64}, "height_of_its_Mo_above_the_undisturbed_layer's_highest_heavy_atom_Å": -1.5, "bonded_neighbours_Å": {"W74": "O98 2.05, 10 W at 2.63 to 3.31, Cl156 2.64, Mo153 2.94", "Mo153": "O155 1.67, O154 2.12, O100 2.45, Cl157 2.32, W76 2.61, W74 2.94", "Cl156": "W82 2.45, W95 2.59, W74 2.64"}, "bader_charges_e": {"W74": 0.56, "Mo153": 1.72, "Cl156": -0.57}, "work_function_eV": 4.12, "dipole_e_Å": 0.92}], "positions_Å": {"the reaction's top": "W74 8.17 6.17 12.73; W76 6.45 8.24 12.69; W82 10.04 4.15 12.75; W89 4.04 7.21 12.81; W96 5.78 5.01 12.66; Mo153 6.77 6.58 15.20; O154 5.40 7.78 14.40; O155 5.86 5.39 15.93; Cl156 8.77 4.83 15.02; Cl157 7.61 8.08 16.77"}, "notes_on_the_results": {"doubts": ["Its saddle wasn't followed down to the reactants and the products."]}}, {"sort": "the reaction of a pose as DFT relaxed it", "equation": "MoO₂Cl₂ → its products* (Mo–Cl parted)", "outcome": "A pose that the learned potential had reached from the gas, with springs keeping the precursor whole, reacted as DFT relaxed it. No barrier before that pose was searched for.", "values": [{"quantity": "reaction energy with all the products on the surface, from the layer and the gas apart", "eV": {"r²SCAN+rVV10": -1.18, "optB88-vdW": -1.02, "rev-vdW-DF2": -0.85, "r²SCAN+rVV10 on a finer k-mesh": -1.21}, "agreement": "The slab's 3 methods with dispersion agree on the sign, and span 0.33 eV, or 28% of r²SCAN+rVV10's value."}], "states": [{"state": "the products on the surface", "energy_eV": -1.18, "height_of_its_Mo_above_the_undisturbed_layer's_highest_heavy_atom_Å": -0.6, "bonded_neighbours_Å": {"Mo153": "O155 1.68, O154 1.69, O104 1.97, Cl157 2.29, Cl156 2.95"}, "bader_charges_e": {"Mo153": 2.48}, "work_function_eV": 4.06, "dipole_e_Å": 0.98}]}], "not_searched": ["No further reaction was searched, since in the learned potential the precursor reacts freely with the face itself."], "rates": {"celsius": [250, 400, 550], "gas_pressure_Pa": 10, "log10_collisions_with_a_site_per_second": [4.2, 4.2, 4.1], "the_whole_molecule": {"vibrations": "estimated", "entropy_of_adsorption_J_per_mol_K_at_400_C_and_1_bar": -198, "desorption": {"log10_prefactor_per_second_at_400_C": 18.3, "arrhenius_activation_energy_eV_at_400_C": {"r²SCAN+rVV10": 2.22, "rev-vdW-DF2": 1.65, "optB88-vdW": 1.77}, "log10_rate_constant_per_second": {"r²SCAN+rVV10": [-3.2, 1.6, 4.6], "rev-vdW-DF2": [2.3, 5.9, 8.1], "optB88-vdW": [1.2, 5.0, 7.4], "spread": [5.5, 4.3, 3.5]}}, "log10_share_of_sites_taken_if_it_did_not_react": {"r²SCAN+rVV10": [0.0, 0.0, -0.6], "rev-vdW-DF2": [0.0, -1.8, -4.0], "optB88-vdW": [0.0, -0.9, -3.3], "spread": [0.0, 1.8, 3.4]}}, "reactions": [{"equation": "MoO₂Cl₂ → MoO₂Cl* + Cl*", "note": "By r²SCAN+rVV10 at 250 °C its product mostly falls back, so its rate rests on the assumed further step, and would be higher if that is quicker.", "vibrations": "from the clean face and estimated", "over_its_transition_state_from_the_bound_molecule": {"log10_prefactor_per_second_at_400_C": 13.2, "arrhenius_activation_energy_eV_at_400_C": {"r²SCAN+rVV10": 0.19, "rev-vdW-DF2": 0.21, "optB88-vdW": 0.23}, "log10_rate_constant_per_second": {"r²SCAN+rVV10": [11.4, 11.8, 12.1], "rev-vdW-DF2": [11.2, 11.7, 12.0], "optB88-vdW": [11.0, 11.5, 11.8], "spread": [0.4, 0.3, 0.3]}}, "log10_reverse_rate_constant_per_second": {"r²SCAN+rVV10": [9.0, 9.9, 10.4], "rev-vdW-DF2": [9.2, 10.0, 10.5], "optB88-vdW": [9.7, 10.4, 10.9], "spread": [0.7, 0.5, 0.5]}, "log10_rate_of_first_reaching_its_product_per_site_per_second": {"r²SCAN+rVV10": [4.2, 4.2, 4.1], "rev-vdW-DF2": [4.2, 4.2, 4.1], "optB88-vdW": [4.2, 4.2, 4.1], "spread": [0.0, 0.0, 0.0]}, "log10_rate_per_site_per_second_if_it_were_the_only_reaction": {"r²SCAN+rVV10": [2.4, 1.9, 1.0], "rev-vdW-DF2": [2.1, -0.1, -2.6], "optB88-vdW": [1.3, 0.2, -2.3], "spread": [1.1, 2.0, 3.6]}}, {"equation": "MoO₂Cl₂ → its products* (Mo–Cl parted)", "note": "No barrier was found on the path to its product. By r²SCAN+rVV10 at 250 °C its product mostly falls back, so its rate rests on the assumed further step, and would be higher if that is quicker.", "vibrations": "estimated", "log10_rate_per_site_per_second_if_it_were_the_only_reaction": {"r²SCAN+rVV10": [-10.9, -8.4, -7.4], "rev-vdW-DF2": [-8.6, -8.3, -9.3], "optB88-vdW": [-8.1, -7.1, -8.3], "spread": [2.8, 1.3, 1.9]}}]}}, "on_the_layer_with_one_molecule_missing": {"the_layer_alone": {"room_above_the_roomiest_site_Å": 5.9, "work_function_eV": 4.18, "dipole_e_Å": 0.87}, "binding": {"value": {"quantity": "adsorption energy of the whole precursor, which is negative where it binds", "eV": {"r²SCAN+rVV10": -2.38, "optB88-vdW": -1.95, "rev-vdW-DF2": -1.87, "r²SCAN+rVV10 on a finer k-mesh": -2.39}, "agreement": "The slab's 3 methods with dispersion agree on the sign, and span 0.51 eV, or 21% of r²SCAN+rVV10's value."}, "held_by": "bonding of its O to the face's W, bonding of its Mo to the face's W and bonding of its Cl to the face's W", "shortest_distances_Å": {"its Mo to the face's W": 2.89, "its O to the face's W": 2.05}, "height_of_its_Mo_above_the_undisturbed_layer's_highest_heavy_atom_Å": -1.1, "bader_charge_of_the_bound_molecule_e": -1.0}, "reactions": [{"sort": "scission of its Mo–Cl bond", "equation": "MoO₂Cl₂ → MoO₂Cl* + Cl*"}, {"sort": "the reaction of a pose as DFT relaxed it", "equation": "MoO₂Cl₂ → its products* (Mo–O parted)", "outcome": "A pose that the learned potential had reached from the gas, with springs keeping the precursor whole, reacted as DFT relaxed it. No barrier before that pose was searched for.", "values": [{"quantity": "reaction energy with all the products on the surface, from the layer and the gas apart", "eV": {"r²SCAN+rVV10": -2.89, "optB88-vdW": -2.43, "rev-vdW-DF2": -2.38, "r²SCAN+rVV10 on a finer k-mesh": -2.9}, "agreement": "The slab's 3 methods with dispersion agree on the sign, and span 0.51 eV, or 18% of r²SCAN+rVV10's value."}], "states": [{"state": "the products on the surface", "energy_eV": -2.89, "height_of_its_Mo_above_the_undisturbed_layer's_highest_heavy_atom_Å": -1.4, "bonded_neighbours_Å": {"Mo131": "O133 1.66, O107 2.18, O105 2.26, Cl134 2.35, Cl135 2.43, W83 2.71, W81 2.87, W95 3.32"}, "bader_charges_e": {"Mo131": 1.88}, "work_function_eV": 4.83, "dipole_e_Å": 0.26}], "positions_Å": {"the products on the surface": "W81 6.74 -0.01 12.80; W83 5.03 2.05 12.69; W84 3.10 4.12 12.70; W90 2.56 1.02 12.74; Mo131 6.08 1.53 15.13; O132 3.45 2.50 13.89; O133 4.68 1.15 15.94; Cl134 7.41 2.74 16.64; Cl135 6.99 -0.72 15.27"}}], "not_searched": ["No further reaction was searched, since in the learned potential the precursor reacts freely with the face itself."], "rates": {"celsius": [250, 400, 550], "gas_pressure_Pa": 10, "log10_collisions_with_a_site_per_second": [4.2, 4.2, 4.1], "the_whole_molecule": {"vibrations": "estimated", "entropy_of_adsorption_J_per_mol_K_at_400_C_and_1_bar": -198, "desorption": {"log10_prefactor_per_second_at_400_C": 18.3, "arrhenius_activation_energy_eV_at_400_C": {"r²SCAN+rVV10": 2.31, "rev-vdW-DF2": 1.8, "optB88-vdW": 1.88}, "log10_rate_constant_per_second": {"r²SCAN+rVV10": [-4.0, 1.0, 4.1], "rev-vdW-DF2": [1.0, 4.8, 7.3], "optB88-vdW": [0.1, 4.2, 6.7], "spread": [5.0, 3.8, 3.2]}}, "log10_share_of_sites_taken_if_it_did_not_react": {"r²SCAN+rVV10": [0.0, 0.0, -0.3], "rev-vdW-DF2": [0.0, -0.8, -3.2], "optB88-vdW": [0.0, -0.3, -2.6], "spread": [0.0, 0.8, 2.9]}}, "reactions": [{"equation": "MoO₂Cl₂ → MoO₂Cl* + Cl*"}, {"equation": "MoO₂Cl₂ → its products* (Mo–O parted)", "note": "No barrier was found on the path to its product. By r²SCAN+rVV10 at 550 °C its product mostly falls back, so its rate rests on the assumed further step, and would be higher if that is quicker.", "vibrations": "estimated", "log10_rate_of_first_reaching_its_product_per_site_per_second": {"r²SCAN+rVV10": [4.2, 4.2, 4.1], "rev-vdW-DF2": [4.2, 4.2, 4.1], "optB88-vdW": [4.2, 4.2, 4.1], "spread": [0.0, 0.0, 0.0]}, "log10_rate_per_site_per_second_if_it_were_the_only_reaction": {"r²SCAN+rVV10": [4.2, 4.2, 3.1], "rev-vdW-DF2": [4.2, 3.1, 0.0], "optB88-vdW": [4.2, 3.4, 0.3], "spread": [0.0, 1.1, 3.1]}}]}}, "run_times": ["annealing of the layer with the learned potential PET-MAD and D3(BJ), 2 runs (130 to 152 atoms): 310 to 392 s each on 16 vCPUs (Intel Xeon).", "search for the precursor's poses on the layer with the learned potential PET-MAD and D3(BJ), 2 runs (135 to 157 atoms): 567 to 629 s each on 16 vCPUs (AMD EPYC, Intel Xeon).", "search for the precursor's reaction in the layer with the learned potential PET-MAD and D3(BJ), 2 runs (135 to 157 atoms): 1,752 to 1,776 s each on 16 vCPUs (AMD EPYC, Intel Xeon).", "r²SCAN+rVV10 relaxation of a molecule in the DFT code, with the learned potential PET-MAD choosing the steps (5 atoms): 22 s on 8 vCPUs (AMD EPYC).", "r²SCAN+rVV10 single point of a molecule in the DFT code, with a search for lower electronic states, 2 runs (5 atoms): 27 to 33 s each on 8 vCPUs (AMD EPYC).", "r²SCAN+rVV10 relaxation, with the learned potential PET-MAD choosing the steps, 13 runs (130 to 157 atoms): 61 to 2,352 s each on 16 vCPUs (AMD EPYC, Intel Xeon).", "anneals by molecular dynamics, and relaxations with a learned potential, and not DFT, 6 runs (135 to 157 atoms): 46 to 124 s each on one shared H100.", "r²SCAN+rVV10 single point, with a search for lower electronic states, 10 runs (130 to 157 atoms): 1,145 to 5,245 s each on 16 vCPUs (AMD EPYC, Intel Xeon).", "r²SCAN+rVV10 relaxation, with the learned potential PET-MAD choosing the steps, 2 runs (135 to 157 atoms): 626 to 800 s each on 32 vCPUs (AMD EPYC).", "r²SCAN+rVV10 single point, with a search for lower electronic states, 5 runs (130 to 157 atoms): 504 to 1,428 s each on 32 vCPUs (AMD EPYC, Intel Xeon).", "r²SCAN+rVV10 search for a saddle in the DFT code, with the learned potential PET-MAD choosing the steps, 2 runs (135 to 157 atoms): 1,487 to 6,235 s each on 16 vCPUs (Intel Xeon).", "r²SCAN+rVV10 search for a saddle in the DFT code, with the learned potential PET-MAD choosing the steps (157 atoms): 2,404 s on 32 vCPUs (Intel Xeon).", "rev-vdW-DF2 single point, with a search for lower electronic states, 6 runs (130 to 157 atoms): 584 to 1,649 s each on 16 vCPUs (Intel Xeon).", "optB88-vdW single point, with a search for lower electronic states, 6 runs (130 to 157 atoms): 592 to 2,838 s each on 16 vCPUs (Intel Xeon).", "r²SCAN+rVV10 single point, with a search for lower electronic states, 8 runs (135 to 157 atoms): 993 to 1,765 s each on 60 vCPUs (AMD EPYC).", "rev-vdW-DF2 single point of a molecule in the DFT code, with a search for lower electronic states (5 atoms): 16 s on 8 vCPUs (AMD EPYC).", "optB88-vdW single point of a molecule in the DFT code, with a search for lower electronic states (5 atoms): 15 s on 8 vCPUs (AMD EPYC).", "rev-vdW-DF2 single point, with a search for lower electronic states, 4 runs (135 to 157 atoms): 280 to 821 s each on 32 vCPUs (AMD EPYC, Intel Xeon).", "optB88-vdW single point, with a search for lower electronic states, 4 runs (135 to 157 atoms): 390 to 464 s each on 32 vCPUs (AMD EPYC, Intel Xeon).", "a run of the DFT code that needed more memory (135 atoms): 823 s on 60 vCPUs (AMD EPYC)."]}